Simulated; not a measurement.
{"formula": "Ca2InN", "space_group": "Cmcm", "property": "electron–phonon coupling and superconductivity", "method": {"name": "Harmonic phonons and their coupling to the electrons by linear response in r²SCAN, without spin–orbit coupling, and then the isotropic Eliashberg equations, with an assumed μ* of 0.13, the conventional value (arXiv:cond-mat/9604124), which we take at the phonons' root mean square energy", "program": "dft", "known_error": "In our tests on 39 superconductors it gave 0.3 to 5.5 times the measured transition temperature, and typically 1.3 times, on 20 its λ was typically 1.5 times the value inferred from experiment, and a few metals that hardly superconduct, or don't, got transitions of up to 12 K."}, "notes": ["The mesh of phonons stands for a supercell 15 Å wide. The electrons' smearing of 0.4 eV, with which the phonons were calculated, can hide a weak charge-density wave. For the sums over the Fermi surface, the phonons and their coupling were interpolated onto a much denser mesh.", "Our own script gets the gap at 0 K, which is Δ and not 2Δ, from the isotropic transition by Mitrović's fit, the coherence length from that gap, and the penetration depth from λ and the plasma energy, as means over directions for a crystal without defects."], "caution": "Some of these results are doubtful; see the notes after them.", "values": {"electron_phonon_coupling_lambda": 0.86, "lambda_by_the_element_that_moves": {"Ca": 0.08, "In": 0.75, "N": 0.03}, "three_lowest_branches_share_of_lambda_percent": 79, "most_strongly_coupled_share_of_the_zone_that_gives_half_of_lambda_percent": 21, "superconducting_temperature_K": 2.9, "superconducting_temperature_at_other_mu_star_K": {"0.10": 3.5, "0.16": 2.3}, "superconducting_temperature_anisotropic_K": 3.9, "superconducting_temperature_by_mcmillans_formula_K": 3.1, "superconducting_temperature_by_allen_and_dynes_formula_K": 3.3, "superconducting_gap_meV": 0.46, "gap_spread_percent": 120, "london_penetration_depth_nm": 95, "coherence_length_nm": 120, "sommerfeld_coefficient_with_phonon_enhancement_mJ_per_K2_per_mol_of_formula_units": 5.2, "states_of_both_spins_at_fermi_level_per_eV_per_atom": 0.3, "plasma_energy_eV": 2.8, "root_mean_square_fermi_speed_1e6_m_per_s": 0.48, "coupling_weighted_logarithmic_mean_phonon_energy_meV": 6.0, "coupling_weighted_root_mean_square_phonon_energy_meV": 12, "lambda_times_mean_square_phonon_energy_meV2": 130, "phonon_energy_below_which_half_of_lambda_lies_meV": 4.8, "highest_phonon_energy_meV": 62}, "measured": ["The measured superconducting critical temperature is 0.6 K, from the heat capacity's jump, on a polycrystal (Jeong et al., arXiv:1403.1348, 2014).", "The measured Sommerfeld coefficient is 4.24 mJ/K² per mole of formula units, below 1.2 K, from the heat capacity, on a polycrystal (Jeong et al., arXiv:1403.1348, 2014).", "A measured coefficient includes the enhancement of the electrons' mass by phonons and by spin fluctuations.", "Measured: Sommerfeld coefficient 1.06 mJ/(K² mol of atoms) (below 1.2 K, from the heat capacity, on a polycrystal)."], "structure": {"cell": {"a": 3.484, "b": 20.298, "c": 4.972}, "sites": [["Ca", "4c", 0, 0.1217, 0.25], ["Ca", "4c", 0, 0.281, 0.25], ["In", "4c", 0, 0.4617, 0.25], ["N", "4c", 0, 0.6995, 0.25]], "relaxed_in": "r²SCAN", "starting_structure": "a measured one from the Crystallography Open Database"}, "ground_state": {"method": "r²SCAN", "program": "dft", "energy_above_hull_meV_per_atom": 0, "magnetic_order": "none"}, "notes_on_the_results": {"notes": ["Those differ slightly, which adds to the error of any difference between the runs, and can by itself fail a check.", "The anisotropic transition temperature is from equations that let the gap vary over the Fermi surface, and follow the density of states away from the Fermi level. At a quarter of that temperature, the middle 90% of the states at the Fermi level have gaps of 0.21 to 0.81 meV, a spread of 118% of their mean.", "With an eighth of the points on the mesh for the Fermi surface, λ comes out 2% lower, and the transition 0.1 K lower. The full mesh's density of states is within 3% of the converged one. There were 2 runs, in which the phonons' mesh, the k-points and the Fermi surface's mesh stood for supercells of the following widths. At 13, 27 and 80 Å, the softest phonons depended much on their interpolation, and λ was 1.06. The run at 15, 30 and 119 Å gave this result. Since another run had very soft or imaginary phonons, the crystal may be nearly unstable, and the result is rougher than usual. At q = (0, 0, 0.5), q = (0, 1, 0.5) and q = (0.5, 0.5, 0.5) in the reciprocal axes of the cell that is given, where a distortion would double the primitive cell, the phonons are merely interpolated, so an instability there could be missed."]}, "run_times": {"this_property": ["r²SCAN single point, 2 runs (8 atoms): 7 s (60 k-points) and 23 s (560 k-points) on 4 vCPUs (AMD EPYC).", "r²SCAN relaxation, 2 runs (8 atoms, 5 steps): 11 s (288 k-points) and 15 s (560 k-points) on 16 vCPUs (AMD EPYC).", "r²SCAN DFPT electron–phonon coupling with its ground state, Boltzmann resistivity and Eliashberg equations (8 atoms, 120 k-points, 15-point q-mesh, 3,240-point fine k- and q-mesh): 32 min on 60 vCPUs (Intel Xeon).", "r²SCAN DFPT electron–phonon coupling with its ground state, Boltzmann resistivity and Eliashberg equations (8 atoms, 288 k-points, 36-point q-mesh, 18,432-point fine k- and q-mesh): 20 min on 60 vCPUs (Intel Xeon).", "Together these used 52 vCPU-hours."]}}